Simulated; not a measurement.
{"formula": "TaOSe", "space_group": "P2_1/c", "property": "refractive index and optical absorption", "method": {"name": "r²SCAN+rVV10 by independent particles, moved to HSE06's gap, without excitons, local fields, phonons or spin–orbit coupling", "program": "dft"}, "notes": ["Coordinates of k are in the reciprocal axes of the conventional cell.", "The remaining notes are on the crystal's structure and ground state.", "The ground state's two gaps alone don't show whether spin–orbit coupling has inverted the bands."], "caution": "Some of these results are doubtful; see the notes after them.", "structure": {"cell": {"a": 6.324, "b": 6.475, "c": 5.527, "beta": 105.77}, "sites": [["Ta", "4e", 0.017, 0.1209, 0.2805], ["O", "4e", 0.1284, 0.633, 0.6308], ["Se", "4e", 0.3128, 0.0984, 0.6931]], "relaxed_in": "r²SCAN+rVV10", "starting_structure": "a calculated one from the Alexandria database"}, "values": {"refractive_index_at_589_nm": null, "onset_of_direct_absorption_at_1_per_μm_eV": null}, "ground_state": {"method": "r²SCAN+rVV10", "program": "dft", "energy_above_hull_meV_per_atom": 95, "magnetic_order": "none"}, "notes_on_the_results": {"notes": ["The unshifted direct gap is under 0.15 eV. The dipoles grow as one over that gap, and a shift doesn't shrink them, so the absorption near the edge can be far too high. So none of the figures in these notes is given as a value.", "Optical spectrum by independent particles, in the DFT code with r²SCAN+rVV10, without excitons, local fields, phonons or spin–orbit coupling. Every transition is moved up by 0.52 eV, which makes the least direct gap 0.62 eV, as in HSE06. That is also its band gap.", "The transition across r²SCAN+rVV10's least direct gap, at the zone-boundary point k = (0.5, 0, 0), is weak: its Kane energy 2|p|²/m is 0.03 eV, as a mean over polarisations. The first one at that point whose mean Kane energy is 1 eV or more lies 1.66 eV higher.", "Averaged over polarisations, absorption reaches 1 per μm (10⁴ cm⁻¹) at 0.68 eV, which is 0.06 eV above the band gap of 0.62 eV, and 10 per μm at 2.06 eV. At 589 nm (2.10 eV) it is 15 per μm.", "Some polarisation reaches 1 per μm at 0.63 eV, and at 1.94 eV all of them do, a spread of 1.32 eV. The first polarisation lies along b and the last at 26° from a, 90° apart.", "Up to 8 eV, the mean ε₂, smoothed by 0.1 eV, has 5 peaks, of which the lowest in energy and the most prominent are 3.4 at 0.9 eV, 8.1 at 2.3 eV, 6.8 at 4.5 eV and 9.5 at 6.1 eV.", "With the ions held, the mean permittivity is 10.48 in the static limit, for a long-wave index of 3.24 and a birefringence of 1.012. At 589 nm the mean refractive index is 3.75 (2.91 nearly perpendicular to the bc plane, 4.04 along b and 4.18 at 7° from c), with a birefringence of 1.268. That photon's energy lies above the direct gap, so the index there is the real part of a complex one, and can change fast with the wavelength. The mean index doesn't rise from 656 nm to 486, where it is 3.29 and 2.68, so it has no Abbe number.", "Sunlight (AM1.5G) offers 61.6 mA/cm² above the band gap of 0.62 eV, of which a film 500 nm thick on a mirror, with no reflection at its front, absorbs 60.8. With only the radiative loss of a perfect absorber with that gap, the film's efficiency would be 19.4%.", "The shift exceeds the gap that it corrects, so the strength of the absorption near the edge is uncertain. Local fields would lower the index and the absorption most for light polarised perpendicular to its layers.", "The remaining notes are on the crystal's structure and ground state.", "In r²SCAN+rVV10, a gap as narrow as this crystal's is often half the real one, or less."], "on_the_method": {"known_error": "Our tests don't cover a spectrum that fails its checks."}}, "run_times": {"this_property": ["HSE06 single point with band energies, 2 runs (12 atoms, 72 k-points): 27 s (bands at 5 k-points) and 29 s (bands at 3 k-points) on 16 vCPUs.", "HSE06 single point (12 atoms, 72 k-points): 28 s on 16 vCPUs (Intel Xeon).", "r²SCAN+rVV10 single point with independent-particle optics (12 atoms, 144 k-points, 72-point k-mesh for the optics, 134 bands, k·p interpolation between the k-points): 88 s on 4 vCPUs (Intel Xeon).", "r²SCAN+rVV10 single point with independent-particle optics (12 atoms, 144 k-points, 1 k-point for the optics, 35 empty bands): 14 s on 16 vCPUs (AMD EPYC).", "Together these used 32 vCPU-minutes."]}}